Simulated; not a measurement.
{"formula": "CuScO2", "space_group": "P6_3/mmc", "property": "point defect", "of": {"defect": "F on O's site"}, "method": {"name": "HSE06 supercell at one k-point, with the atoms held where r²SCAN left them after a search in PBEsol, and corrected for its size", "program": "VASP 6.6.1, with our DFT code for the band gap and the permittivities, and pydefect 0.10.1 for the correction", "known_error": "Twenty donors' levels were 0.13 eV from measured ones on average, but the eight deeper than 0.1 eV were 0.3 off and the worst 1.2."}, "notes": ["Charges from +1 to −1 were calculated, in a supercell of 72 atoms whose images lie 9.6 Å apart. There, at one mean-value k-point, away from Γ, VASP relaxed nine defect structures with PBEsol, and then, with r²SCAN, the best at each charge that the defect held. A relaxation stops, often at its first step in the second functional, once it is predicted to gain under 4 meV more in the first or 8 meV in the second, and that gain is counted. One that runs out of steps may have up to 50 meV left. The size correction (after Kumagai and Oba) uses a static permittivity of 8.0 to 14.7 by axis.", "Only the nearest neighbours are listed, so longer bonds may be left out.", "The remaining notes are on the crystal's structure and ground state.", "r²SCAN binds monovalent Cu in oxides too weakly against divalent Cu and the metal, by about 0.1 eV for each Cu atom in our test against measurement. So it makes Cu₂O unstable against CuO and Cu, though the real one is stable.", "r²SCAN puts Cu's and Ag's filled d levels too high, so such a compound's gap is typically 0.8 to 1.5 eV too narrow, and can close."], "caution": "Some of these results are doubtful; see the notes after them.", "values": {"host_band_gap_eV": 3.67, "stable_charges": [1, -1], "transition_levels": [{"charges": "+1/-1", "above_valence_band_eV": 2.73, "below_conduction_band_eV": 0.94}]}, "structure": {"cell": {"a": 3.216, "c": 11.351}, "sites": [["Cu", "2c", "1/3", "2/3", 0.25], ["Sc", "2a", 0, 0, 0], ["O", "4f", "1/3", "2/3", 0.0895]], "relaxed_in": "r²SCAN", "starting_structure": "a measured one from the Crystallography Open Database"}, "ground_state": {"method": "r²SCAN", "program": "our DFT code", "energy_above_hull_meV_per_atom": 12, "magnetic_order": "none"}, "notes_on_the_results": {"notes": ["VASP then ran HSE06 on three of the defect's structures and on the perfect cell, with the atoms held. Those are the states that were stable in r²SCAN or might become so, and the hybrid hasn't tested any other charge. The valence-band top is the perfect cell's highest level, moved by r²SCAN's step from its k-point to the true top, and the gap of 3.7 eV is HSE06's by our DFT code.", "As the Fermi level rises through the gap, the defect's charge goes from +1 to −1. (+1/−1) lies 2.73 eV above the valence-band top and 0.94 eV below the conduction-band bottom. It takes more than one electron at once (negative U), and there the charge 0 lies 0.10 eV higher.", "Counting from the valence-band top, the study from r²SCAN's energies, in the same gap, has (+1/−1) at 2.51 eV.", "At a charge of +1, it has 1 Cu at 1.88 Å and 3 Sc at 2.26 Å, where O had 1 Cu at 1.82 Å and 3 Sc at 2.12 Å. At a charge of −1, it has 3 Sc at 2.14 to 2.25 Å, 1 Cu at 2.18 Å and 1 O at 2.61 Å, where O had 1 Cu at 1.82 Å, 3 Sc at 2.12 Å and 1 O at 2.75 Å, and lies 0.3 Å off the site.", "HSE06 often makes so wide a gap too narrow, by a few tenths of an eV or, in the widest, by over 2 eV, so levels may lie further from one edge or both than is given, and one just inside the true gap may be missed."]}, "run_times": {"this_property": ["Our DFT code, r²SCAN single point (8 atoms, 98 k-points): 5 s on 4 vCPUs (AMD EPYC).", "Our DFT code, HSE06 single point with band energies (8 atoms, 98 k-points, bands at 4 k-points): 30 s on 16 vCPUs (AMD EPYC).", "Our DFT code, r²SCAN single point with band energies (8 atoms, 243 k-points, bands at 4 k-points): 5 s on 4 vCPUs (AMD EPYC).", "Our DFT code, r²SCAN DFPT Γ-point phonons, permittivity and Born charges with their ground state (8 atoms, 243 k-points, further k-points of its own for the field's response): 18 s on 16 vCPUs (AMD EPYC).", "pydefect, finite-size charge corrections, 10 runs: 2 to 4 s each on 4 vCPUs, summing to 28 s.", "Its runs, timed or not, include those on the perfect crystal, and the semilocal search for the defect's structures."]}}